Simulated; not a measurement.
{"formula": "Co3CuSb12", "space_group": "R-3", "property": "relaxed structure and formation energy", "method": {"name": "r²SCAN", "program": "dft", "known_error": "On compounds other than oxides and halides in our tests, it missed measured formation enthalpies by 0.06 eV per atom and volumes by 1.6% on average. Its competing phases and elements may have used any of our builds. Put on one zero, their energies agreed within 0.13 meV per atom in nine of ten, but about one magnetic run in fifty ended in another state."}, "notes": ["A learned potential took the relaxation's first steps, and DFT finished it. No distortion of lower symmetry was looked for, except any that an order of spins or orbitals brings, so the crystal may be unstable against one.", "The values with spin–orbit coupling rest on a further run, with no atom moved. All the others leave it out.", "The hull is built from a list of measured and predicted phases of these elements, in the same method. Most of those were relaxed by a learned potential and then loosely by DFT, which in a few left the potential's cell as it was.", "In our tests the cohesive energies of 22 transition metals missed by 0.4 eV per atom on average, and a compound carries its elements' errors in proportion.", "The states at the Fermi level are averaged over about 0.1 eV.", "A label such as Sb1 counts that element's sites, in the structure's order.", "Our list of phases has no other structure of this formula, so none was compared.", "r²SCAN puts the magnetic metals Cr, Fe and Co too low in energy beside many of their compounds, so one that has been made can seem unstable, most of all where that element is among its competing phases. In our tests, the formation energies of CoSb, Co₂P, Zr₂Co, HfCo₂, FeGe, FeSi and Cr₃Si lay about 0.1 to 0.2 eV per atom above measured ones, but those of Pt's alloys with Cr or Fe (CrPt₃, FePt, FePt₃ and Fe₃Pt) lay about as far below."], "structure": {"cell": {"a": 12.978, "c": 7.873}, "sites": [["Co", "9d", 0.5, 0, 0.5], ["Cu", "3b", 0, 0, 0.5], ["Sb", "18f", 0.0058, 0.1769, 0.3264], ["Sb", "18f", 0.0577, 0.7833, 0.1168]], "relaxed_in": "r²SCAN", "before_relaxation": {"source": "a calculated one, made by putting other elements into a structure from the Materials Project or the Crystallography Open Database and relaxing it with the learned potential PET-OMat", "space_group": "R-3", "cell": {"a": 13.035, "c": 7.945}, "sites": [["Co", "9d", 0.5, 0, 0.5], ["Cu", "3b", 0, 0, 0.5], ["Sb", "18f", 0.0061, 0.1774, 0.3272], ["Sb", "18f", 0.0575, 0.7828, 0.1158]]}}, "values": {"formation_energy_eV_per_atom": -0.062, "energy_above_hull_meV_per_atom": 45, "cohesive_energy_eV_per_atom": 3.1, "band_gap_eV": 0.0, "states_at_fermi_level_per_eV_per_atom": 0.28, "unenhanced_sommerfeld_coefficient_mJ_per_K2_per_mol_of_atoms": 0.66, "density_g_per_cm3": 7.38, "volume_Å3_per_atom": 23.92, "magnetic_order": "none", "formation_energy_with_spin_orbit_eV_per_atom": -0.058, "band_gap_with_spin_orbit_eV": 0.0, "states_at_fermi_level_with_spin_orbit_per_eV_per_atom": 0.29, "dimensions_of_bonding": 3, "is_polar": false, "nearest_neighbours_Å": {"Co–Sb": 2.51, "Cu–Sb": 2.64}, "neighbours": {"Co": "6 Sb (2 at 2.51 and 4 at 2.55 Å) [octahedron, angles 84 to 96°]", "Cu": "6 Sb at 2.64 Å [octahedron, angles 84 to 96°]", "Sb1": "1 Co at 2.51 Å, 1 Cu at 2.64 Å and 2 Sb at 2.89 and 2.99 Å", "Sb2": "2 Co at 2.55 Å (128° apart) and 2 Sb at 2.89 and 2.99 Å"}, "lowest_mixture_of_other_formulas": [{"formula": "CoSb3", "space_group": "Im-3", "share_of_atoms": 0.75, "formation_energy_eV_per_atom": -0.142, "structure_is_from": "the Materials Project"}, {"formula": "Sb", "share_of_atoms": 0.188}, {"formula": "Cu", "share_of_atoms": 0.062}], "energy_above_that_mixture_meV_per_atom": 45}, "notes_on_the_results": {"notes": ["The formation energy is relative to ferromagnetic fcc Co (lower in r²SCAN than its usual form), fcc Cu and rhombohedral Sb.", "No lower state came from starting with parallel or opposed spins."]}, "run_times": {"relaxation_and_ground_state": ["The learned potential PET-OMat, first guess at the structure, which DFT may not use (16 atoms): 12 s on 4 vCPUs (AMD EPYC).", "r²SCAN single point, 3 runs (16 atoms): from 13 s (108 k-points, light settings) to 18 s (112 k-points, light settings) on 4 vCPUs, summing to 46 s.", "r²SCAN single point, 10 runs: from 8 s (16 atoms, 128 k-points, light settings) to 3.1 min (32 atoms, 56 k-points, spin-polarised, light settings) on 16 vCPUs (Intel Xeon), summing to 11 min.", "r²SCAN relaxation (16 atoms, 5×5×5 k-mesh, 5 steps): 23 s on 16 vCPUs (Intel Xeon).", "r²SCAN single point with band energies (16 atoms, 5×5×5 k-mesh, bands at 107 k-points): 29 s on 16 vCPUs (Intel Xeon).", "r²SCAN single point with density of states (16 atoms, 4×4×4 k-mesh, 8×8×8 k-mesh for the density of states): 25 s on 16 vCPUs (Intel Xeon).", "r²SCAN+SOC single point with density of states (16 atoms, 4×4×4 k-mesh, 8×8×8 k-mesh for the density of states): 62 s on 16 vCPUs (Intel Xeon).", "Together these used 3.5 vCPU-hours."]}}